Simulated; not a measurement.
{"formula": "Hf2(AsO4)2(SO4)", "space_group": "Cc", "property": "Pockels effect", "method": {"name": "r²SCAN perturbation theory for χ⁽²⁾, the Raman tensors, the Born charges and the vibrations at Γ, in a clamped cell at 0 K and at low optical frequency", "program": "The DFT code, with our own scripts for combining those by Veithen, Gonze and Ghosez's formula", "known_error": "In our tests of χ⁽²⁾, from which the electrons' part follows, on 17 crystals with gaps over 1.5 eV in r²SCAN, a main entry was typically 15% from the one measured with infrared light and at worst 3 times it, in NaNO₂, and small entries were far rougher."}, "notes": ["The electrons' response keeps r²SCAN's own gap, which is about 5.6 eV on its k-mesh, though a mesh can miss the band edges. The electrons' part of r doesn't rest on the vibrations, and is given for its own best directions.", "Here x lies along a, and z is normal to a and b.", "The values leave out spin–orbit coupling.", "The remaining notes are on the crystal's structure and ground state.", "The gap in r²SCAN is typically 20 to 30% too narrow, by our tests."], "values": {"largest_r_pm_per_V": null, "largest_n3r_pm_per_V": null, "largest_n3r_over_the_permittivity_along_the_field_pm_per_V": null, "largest_electrons_part_pm_per_V": 0.21, "refractive_indices_for_light_polarised": {"at θ = 16° from z and φ = 0° from x": 1.65, "along b": 1.677, "at θ = 74° from z and φ = 180° from x": 1.677}}, "structure": {"cell": {"a": 15.705, "b": 9.029, "c": 9.437, "beta": 124.31}, "sites": [["Hf", "4a", 0, 0.2501, 0], ["Hf", "4a", 0.2172, 0.2498, 0.6451], ["As", "4a", 0.1126, 0.037, 0.8248], ["As", "4a", 0.4696, 0.1077, 0.8232], ["S", "4a", 0.248, 0.3883, 0.3173], ["O", "4a", 0.039, 0.0668, 0.1501], ["O", "4a", 0.0359, 0.1429, 0.8518], ["O", "4a", 0.0721, 0.3274, 0.5059], ["O", "4a", 0.1608, 0.3192, 0.1597], ["O", "4a", 0.1929, 0.1435, 0.8051], ["O", "4a", 0.1862, 0.072, 0.4962], ["O", "4a", 0.2365, 0.3737, 0.4604], ["O", "4a", 0.2557, 0.4541, 0.7874], ["O", "4a", 0.3435, 0.3135, 0.3593], ["O", "4a", 0.369, 0.2072, 0.7838], ["O", "4a", 0.4558, 0.0724, 0.3436], ["O", "4a", 0.4836, 0.1273, 0.6616]], "relaxed_in": "r²SCAN", "starting_structure": "a guess, made by putting other elements into another crystal's structure, and relaxing or resizing it with learned potentials"}, "ground_state": {"method": "r²SCAN", "program": "dft", "energy_above_hull_meV_per_atom": 0, "magnetic_order": "none"}, "notes_on_the_results": {"notes": ["No r is given. A polar vibration, at 21i cm⁻¹, is too near zero to tell whether the crystal would distort, since for such a vibration a real frequency under 30 cm⁻¹ can't be told from an imaginary one. That vibration's kinetic energy is 87% O."]}, "run_times": {"this_property": ["r²SCAN DFPT Raman tensors and χ⁽²⁾ with their ground state (34 atoms, 2×2×2 k-mesh, further k-points of its own for the field's response): 5.3 min on 16 vCPUs (Intel Xeon).", "r²SCAN DFPT Γ-point phonons, permittivity and Born charges with their ground state (34 atoms, 16 k-points, further k-points of its own for the field's response): 3.6 min on 16 vCPUs (Intel Xeon).", "Together these used 2.4 vCPU-hours."]}}